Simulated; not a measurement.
{"formula": "CuGe2P3", "space_group": "Cc", "property": "spin–orbit splittings at the band edges", "method": {"name": "r²SCAN with spin–orbit coupling", "program": "dft", "known_error": "In our tests on 11 semiconductors with no atom heavier than tellurium, r²SCAN's split-off energies were typically 5% under the measured ones (in Carrier and Wei, arXiv:cond-mat/0403409), while its gaps are usually too narrow, and its spin splittings have had only one test against measurement (Sakano et al., arXiv:1205.3005)."}, "notes": ["The bands, and so the gap, were made self-consistent with spin–orbit coupling, with no atom moved.", "Coordinates of k are in the reciprocal axes of the conventional cell."], "caution": "Some of these results are doubtful; see the notes after them.", "structure": {"cell": {"a": 6.535, "b": 11.349, "c": 6.549, "beta": 109.19}, "sites": [["Cu", "4a", 0, 0.0843, 0], ["Ge", "4a", 0.0035, 0.2477, 0.4945], ["Ge", "4a", 0.4823, 0.0823, 0.4929], ["P", "4a", 0.1102, 0.078, 0.3637], ["P", "4a", 0.1194, 0.2469, 0.8781], ["P", "4a", 0.1353, 0.4179, 0.3748]], "relaxed_in": "r²SCAN", "starting_structure": "a calculated one from the Alexandria database"}, "values": {"r²SCAN_gap_without_the_coupling_eV": 0.18, "r²SCAN_gap_with_the_coupling_eV": 0.18, "valence_top_at": "near k = (0.01, 0, 0)", "conduction_bottom_at": "near k = (0.33, 1, −0.32)", "valence_spin_splitting_meV": 1, "valence_spin_splitting_coefficient_α_eV_Å": 0.08, "conduction_spin_splitting_meV": 1}, "measured": ["Measured on CuGe2P3 (phase not stated): band gap 0.9 eV (298 K)."], "ground_state": {"method": "r²SCAN", "program": "dft", "energy_above_hull_meV_per_atom": 0, "magnetic_order": "none"}, "notes_on_the_results": {"notes": ["r²SCAN's gap with the coupling, 0.18 eV, is well under HSE06's with spin–orbit coupling, 0.64, which can make the spin splittings many times too large.", "Without the coupling, neither edge is a threefold level that lies clear of the other bands, so no split-off energy is given.", "Spins at the valence edge: the band's two branches lie 1.5 meV apart. The edge lies 0.010 Å⁻¹ from Γ, where time reversal makes them meet, and under 1 meV higher than the band there. Near Γ they part by 2αk, with a linear coefficient α of 0.08 eV Å across [1 0 2] and next to nothing along it. The spins circle round the point at right angles to k, in Rashba's pattern. Their component along any one axis makes up at most 72% of their squared length, with each direction of k weighted by its splitting squared.", "Spins at the conduction edge: the band's two branches lie 1.3 meV apart. The edge is a valley away from the k-points at which time reversal makes them meet, so it has no Rashba coefficient. Of such points the band comes nearest to the edge at the zone-boundary point k = (0.5, 0.5, −0.5), 326 meV higher, near which its branches part by 2αk, with α of 0.09 eV Å across [3 −3 −1] and next to nothing along it.", "The remaining notes are on the crystal's structure and ground state.", "In r²SCAN, a gap as narrow as this crystal's is often half the real one, or less."]}, "run_times": {"this_property": ["r²SCAN+SOC single point with band energies (12 atoms, 4×4×4 k-mesh, with a search for the band edges): 3.8 min on 16 vCPUs (AMD EPYC)."]}}